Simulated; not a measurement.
{"formula": "Ca2RhPd", "space_group": "P4/mmm", "property": "Bader charges", "method": {"name": "r²SCAN, with Bader's analysis of the density", "program": "our DFT code", "known_error": "In our tests on over 100 crystals, our DFT code's and VASP's mean charges of an element differed by 0.01 e in the median, and by about 0.3 e at most, in perchlorates, where our DFT code's match a calculation with all the electrons."}, "notes": ["A Bader charge is not an oxidation state: in a salt it's usually smaller, and in an alloy it also counts how the atoms share the space.", "Our own script averages the atoms' charges, and gives any maximum of the density on a bond between two like atoms of a non-metal or metalloid to those atoms.", "Electrons between the atoms, as in an electride, count as an atom's unless the density has a maximum there."], "structure": {"cell": {"a": 3.474, "c": 6.765}, "sites": [["Ca", "2g", 0, 0, 0.2429], ["Rh", "1c", 0.5, 0.5, 0], ["Pd", "1d", 0.5, 0.5, 0.5]], "relaxed_in": "r²SCAN", "starting_structure": "a calculated one from the Alexandria database"}, "values": {"mean_charges_e": {"Ca": 1.29, "Rh": -1.38, "Pd": -1.2}, "mean_basin_volumes_Å3": {"Ca": 13.0, "Rh": 27.8, "Pd": 27.9}}, "ground_state": {"method": "r²SCAN", "program": "our DFT code", "energy_above_hull_meV_per_atom": 77, "magnetic_order": "none"}, "run_times": {"this_property": ["Our DFT code, r²SCAN single point with Bader charges (4 atoms, 2,560 k-points): 16 s on 4 vCPUs (Intel Xeon)."]}}